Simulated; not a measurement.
{"property": "formation energy and charge levels of a defect in a 2D semiconductor or insulator", "host": "monolayer MoSe₂ (2H)", "formula": "MoSe2", "defect": "a vacancy on a site of Mo beside an adatom of H", "symbol": "v_Mo–H_ad", "series": ["Atoms on a site of Mo, beside an adatom of H, in monolayer MoSe₂, with what is put in changing", "Monolayers with a vacancy on the site of a cation beside H as an adatom, with the host changing"], "method": "Plane-wave PAW DFT in our DFT code, on a free-standing monolayer that repeats only in its plane, with no symmetry and no vibrations. r²SCAN+rVV10 made 125 rough relaxations in a cell of 48 sites at one k-point, from different sites, remade bonds, random moves and net spins, and from the lowest neutral shapes among 120 relaxations in the learned potential PET-MAD and in another. r²SCAN+rVV10 relaxed the lowest few at each charge in the main cell of 108 sites at Γ, and HSE06, which has no dispersion here, relaxed the lowest few of those, and each charge's shape at the next. r²SCAN+rVV10 also tried HSE06's lowest. rev-vdW-DF2 relaxed only r²SCAN+rVV10's lowest, or failing that HSE06's. Each of these three functionals has its own lattice, which is held. Forces were brought under 0.025 eV/Å. The charges from −2 to +2 were tried. The screened hybrid is a single point on HSE06's structure. It is r²SCAN with a share of exact exchange that follows the sheet's calculated screening, from 6% at short range to 100% at long range. Spin–orbit coupling is only in the values that name it, which are single points with any moment along the normal. Each listed charge's lowest state in the main cell was tested by our DFT code's search for lower electronic states. A charged cell is corrected to a lone defect by our own form of the dielectric-slab correction (after Komsa and others, Phys. Rev. X 4, 031044), with r²SCAN+rVV10's static polarisabilities and the far atoms' potentials.", "lab_check_and_known_error": "This kind missed its lab check for levels, sites and ionisation energies, and passed it for the type of doping. The levels were measured by tunnelling in Mo and W dichalcogenides on substrates, while these sheets are free, and are themselves uncertain by 0.1 to 0.35 eV. With spin–orbit shifts added, HSE06's one-electron levels missed 21 measured depths by 0.30 eV on average (14% of the gap, against a mark of 10%), mostly by being shallower, and ordered 87% of clearly different pairs rightly. Its charge transition levels missed 12 by 0.29 eV (15%), the screened hybrid's by 0.27 (14%), and both ordered only 55% rightly. HSE06 had the measured type of doping in 24 of 26 cases, and the site, shape or spin in 10 of 14, some of them measured on thicker crystals, and two hosts' ionisation energies missed by 3% on average. Before doubtful measurements were set aside those were 25 of 29, 10 of 15 and, for three hosts, 6%. No formation energy was checked against a measurement. In r²SCAN+rVV10, and mostly in Mo and W dichalcogenides, a cell about twice as large moved formation energies and levels by 0.02 eV on average (under 1% of the mean energy or gap), though a shallow carrier's can move by 0.2. In that functional VASP repeated 49 formation energies to 0.02 eV on average (0.7% of their mean size), and 99 levels to under 0.01 eV (0.3% of the gap). In 59 cases from across this kind, a search with three times the starts found an HSE06 state that was over 0.1 eV lower (4% of a typical gap) at 10 of 195 charges, by up to 0.85 eV, though at none in a Mo or W dichalcogenide.", "definitions": "A defect counts as named while its guests stay near their sites and no other atom leaves its own by most of a bond. Other defects of the same atoms, such as swaps, weren't searched in full. Charge transition levels are thermodynamic, between the lowest shapes and spins found at each charge, and include the weakly screened energy of charging a sheet in vacuum. Of the band gaps, only the screened hybrid's and G₀W₀'s have that energy too, so a level just beyond another method's edge (a negative depth) can be inside a free sheet's gap. The screened hybrid's depths can be a few tenths of an eV too large, as its gap is mostly wider than G₀W₀'s and lacks spin–orbit coupling. A substrate or a dielectric would narrow the gap, and make donors and acceptors shallower. A carrier spreads over the cell if its mean weight on the outer half of the atoms is over 60% of that on all. A charge that is only such a carrier isn't counted, and a method that doesn't hold a charge has no value for its levels. A defect that is positive at mid-gap acts as a donor, and one that is negative as an acceptor, while a neutral one may still be a deep trap. There two charges are given where a level lies within 0.1 eV, and a neutral defect's spread carrier counts as given up. The screening length is 2π times the in-plane polarisability. One-electron levels are Kohn–Sham eigenvalues above that method's valence band, aligned by the far atoms with no charge correction. They're among the ten bands on either side of the last filled one, less those that spread over the cell. Without spin or spin–orbit coupling each holds two electrons. HSE06's solid reservoirs have r²SCAN+rVV10's cells, which are scaled to its own minimum unless they hold layers, chains or molecules. In a limit that is rich in one of the host's elements, the monolayer sets the other's, and no further compound is considered. A method in which the monolayer is unstable against its elements has no such limits. Heights count from the bent sheet, and nearest atoms are in Å from the defect's middle, with z along the normal. Moments are Hirshfeld's. A small v is a vacancy.", "notes": ["v_Mo–H_ad(-1) is counted, in r²SCAN+rVV10 and the runs that start from it, with a net spin of 4 μB.", "v_Mo–H_ad(-1) has another spin within 0.05 eV in HSE06, so its spin is undecided.", "v_Mo–H_ad(-1) has opposed moments in HSE06, which favours them, so it may be a broken-symmetry stand-in for the true spin state. Its largest moment is 0.5 μB there, and 0.4 in r²SCAN+rVV10.", "v_Mo–H_ad(-2) has another spin within 0.05 eV in HSE06, so its spin is undecided.", "v_Mo–H_ad(-2) has opposed moments in HSE06, which favours them, so it may be a broken-symmetry stand-in for the true spin state. Its largest moment is 0.6 μB there, and 0.5 in r²SCAN+rVV10.", "In HSE06 the level to the charge +2 lies well inside the valence band, and isn't listed."], "host_values": {"lattice_constants_Å": {"HSE06": [3.281], "r²SCAN+rVV10": [3.304], "rev-vdW-DF2": [3.304]}, "bonds_in_HSE06_Å": {"Mo–Se": [2.51]}, "band_gap_eV": {"HSE06": 1.98, "screened hybrid": 2.44, "r²SCAN+rVV10": 1.57, "rev-vdW-DF2": 1.49, "r²SCAN+rVV10 with spin–orbit coupling": 1.46, "G₀W₀ from r²SCAN, on HSE06's structure": 2.18}, "valence_band_from_the_vacuum_eV": {"HSE06": -5.72, "screened hybrid": -5.99, "r²SCAN+rVV10": -5.58, "rev-vdW-DF2": -5.53, "r²SCAN+rVV10 with spin–orbit coupling": -5.48}, "static_screening_length_in_r²SCAN+rVV10_Å": 49.5, "carriers_trapped_by_the_perfect_sheet": {"about": "In the same cells and methods, the sheet with no defect was searched for a pair of holes or of electrons that traps itself, from joined atoms and broken bonds, and in HSE06 for a single carrier, from a few distortions. A positive depth means that they are lower trapped than in the band, and a negative one that the state is metastable. No barrier to trapping was calculated, and none of this was checked against a measurement.", "states": [{"carriers": "an electron", "structure_in_HSE06": "No bond is made or broken. The largest moment is 0.53 μB, on Mo.", "transition": "(0/-1)", "below_the_conduction_band_eV": {"HSE06": -0.29, "screened hybrid": -0.07}}]}, "formation_energy_eV_per_formula_unit": {"HSE06": -2.31, "r²SCAN+rVV10": -2.05, "rev-vdW-DF2": -1.85}}, "formation_energy_when_neutral_eV": {"from H₂ gas and bcc Mo": {"HSE06": 6.24, "r²SCAN+rVV10": 5.78, "rev-vdW-DF2": 5.58}, "on the two limits": "They are lower bounds, since a guest's own compounds with the host's elements may form first, which can raise them by several eV.", "Mo-rich, with H from H₂ gas": {"HSE06": 6.24, "r²SCAN+rVV10": 5.78, "rev-vdW-DF2": 5.58}, "Se-rich, with H from H₂ gas": {"HSE06": 3.93, "r²SCAN+rVV10": 3.74, "rev-vdW-DF2": 3.74}}, "energy_to_part_it_into_its_two_neutral_defects_eV": {"HSE06": 2.11, "r²SCAN+rVV10": 2.07, "rev-vdW-DF2": 2.04}, "charge_with_the_Fermi_level_at_mid_gap": {"HSE06": "0", "screened hybrid": "0", "r²SCAN+rVV10": "0", "rev-vdW-DF2": "0"}, "charges_stable_within_the_gap": {"HSE06": [1, 0, -1], "screened hybrid": [1, 0, -1, -2]}, "charge_transition_levels": [{"transition": "(+1/0)", "from_the_vacuum_eV": {"HSE06": -5.52, "screened hybrid": -5.52, "r²SCAN+rVV10": -5.5, "rev-vdW-DF2": -5.44, "r²SCAN+rVV10 with spin–orbit coupling": -5.49}, "above_the_valence_band_eV": {"HSE06": 0.2, "screened hybrid": 0.47, "r²SCAN+rVV10": 0.08, "rev-vdW-DF2": 0.09, "r²SCAN+rVV10 with spin–orbit coupling": -0.01}, "below_the_conduction_band_eV": {"HSE06": 1.78, "screened hybrid": 1.97, "r²SCAN+rVV10": 1.5, "rev-vdW-DF2": 1.4, "r²SCAN+rVV10 with spin–orbit coupling": 1.47}}, {"transition": "(0/-1)", "caution": "Some of these results are doubtful; see the notes after them.", "from_the_vacuum_eV": {"HSE06": -4.63, "screened hybrid": -4.62, "r²SCAN+rVV10": -4.66, "rev-vdW-DF2": -4.63, "r²SCAN+rVV10 with spin–orbit coupling": -4.65}, "above_the_valence_band_eV": {"HSE06": 1.09, "screened hybrid": 1.36, "r²SCAN+rVV10": 0.92, "rev-vdW-DF2": 0.9, "r²SCAN+rVV10 with spin–orbit coupling": 0.83}, "below_the_conduction_band_eV": {"HSE06": 0.89, "screened hybrid": 1.07, "r²SCAN+rVV10": 0.65, "rev-vdW-DF2": 0.59, "r²SCAN+rVV10 with spin–orbit coupling": 0.63}, "notes_on_the_results": {"caution": ["At the charge -1, r²SCAN+rVV10 has another shape or spin than HSE06, and rev-vdW-DF2 starts from that."]}}, {"transition": "(-1/-2)", "caution": "Some of these results are doubtful; see the notes after them.", "from_the_vacuum_eV": {"HSE06": -3.7, "screened hybrid": -3.72, "r²SCAN+rVV10": -3.74, "rev-vdW-DF2": -3.82, "r²SCAN+rVV10 with spin–orbit coupling": -3.74}, "above_the_valence_band_eV": {"HSE06": 2.03, "screened hybrid": 2.26, "r²SCAN+rVV10": 1.84, "rev-vdW-DF2": 1.71, "r²SCAN+rVV10 with spin–orbit coupling": 1.74}, "below_the_conduction_band_eV": {"HSE06": -0.05, "screened hybrid": 0.17, "r²SCAN+rVV10": -0.27, "rev-vdW-DF2": -0.22, "r²SCAN+rVV10 with spin–orbit coupling": -0.28}, "notes_on_the_results": {"caution": ["At the charge -1, r²SCAN+rVV10 has another shape or spin than HSE06, and rev-vdW-DF2 starts from that."]}}], "agreement_of_the_methods": "HSE06, r²SCAN+rVV10 and rev-vdW-DF2 agree on the sign of the formation energy from the elements, and span 0.66 eV, or 11% of the largest. HSE06, screened hybrid, r²SCAN+rVV10 and rev-vdW-DF2 agree on its charge at mid-gap. From the vacuum, the 4 functionals' (+1/0) levels span 0.08 eV, or 4% of HSE06's gap. From the vacuum, the 4 functionals' (0/-1) levels span 0.04 eV, or 2% of HSE06's gap. From the vacuum, the 4 functionals' (-1/-2) levels span 0.12 eV, or 6% of HSE06's gap.", "states": [{"charge": 1, "method": "HSE06", "net_spin_μB": 2, "structure": "One H lies 1.20 Å beyond the sheet's outer plane of atoms, leaning from its nearest atom, with 1 Se at 1.48 Å. A site of Mo is empty, and around it Se–Se is 3.12, 3.17 (×2), 3.21, 3.24, 3.30, 3.35 (×2) and 3.38 Å, against 3.28 and 3.30 Å in the perfect sheet.", "largest_moments_μB": ["Mo 0.46", "Se 0.40", "Se 0.34", "Se 0.32", "Se 0.23", "Mo 0.19", "Mo 0.14"], "Bader_charges_e": ["H -0.08"], "one_electron_levels_in_the_gap_eV": {"HSE06": ["0.17: up, filled, 62% on Mo, 38% on Se", "0.90 (×2): up, empty, 60% on Mo, 40% on Se", "0.87 (×2): down, empty, 60% on Se, 39% on Mo", "1.00: down, empty, 55% on Se, 45% on Mo", "1.19: down, empty, 59% on Mo, 40% on Se"], "r²SCAN+rVV10 with spin–orbit coupling": ["0.12: filled", "0.41 (×2): empty", "0.46 (×2): empty", "0.55: empty", "0.68: empty", "1.35: empty"]}, "charge_correction_eV": 0.71, "nearest_atoms": ["H -1.28 -0.75 2.93", "Se -0.41 -0.24 1.85", "Se -0.21 -0.11 -1.26", "Se 1.30 2.66 1.56", "Se 2.94 -0.20 -1.59", "Se 2.94 -0.20 1.59", "Se 1.31 2.72 -1.65", "Se -2.04 -3.11 1.73", "Se -3.71 -0.22 1.73", "Mo -0.39 -2.16 0.13", "Mo -2.05 0.71 0.11", "Mo -0.35 3.64 0.03", "Mo 2.95 -2.14 0.04", "Mo 4.62 0.70 -0.03", "Mo 2.92 3.67 -0.05", "Se -1.98 2.67 1.70", "Se 1.32 -3.08 1.72"], "next_states_found": [{"higher_by_eV": {"HSE06": 0.06}, "net_spin_μB": 0, "structure": "One H lies 1.20 Å beyond the sheet's outer plane of atoms, leaning from its nearest atom, with 1 Se at 1.48 Å. A site of Mo is empty, and around it Se–Se is 3.09, 3.14, 3.23 (×2), 3.24, 3.29, 3.31, 3.40 and 3.43 Å, against 3.28 and 3.30 Å in the perfect sheet. Its moments are opposed (a broken-symmetry state), so this isn't a true gap between multiplets."}, {"higher_by_eV": {"HSE06": 0.13}, "net_spin_μB": 2, "structure": "One H lies 1.58 Å along the normal and 0.76 Å sideways from a site of Mo, with 1 Se at 1.48 Å. From it, that site's other neighbours are 5 Se at 2.42, 2.44, 3.04, 4.03 and 4.11 Å."}]}, {"charge": 0, "method": "HSE06", "net_spin_μB": 3, "structure": "One H lies 1.20 Å beyond the sheet's outer plane of atoms, leaning from its nearest atom, with 1 Se at 1.48 Å. A site of Mo is empty, and around it Se–Se is 3.09, 3.20 (×4), 3.23 (×2) and 3.38 (×2) Å, against 3.28 and 3.30 Å in the perfect sheet.", "largest_moments_μB": ["Mo 0.46", "Mo 0.41", "Mo 0.40", "Se 0.38", "Mo 0.38", "Se 0.37", "Se 0.33"], "Bader_charges_e": ["H -0.09"], "one_electron_levels_in_the_gap_eV": {"HSE06": ["0.18: up, filled, 65% on Mo, 35% on Se", "0.29: up, filled, 60% on Mo, 40% on Se", "1.05: up, empty, 51% on Mo, 49% on Se", "1.85: up, empty, 79% on Mo, 21% on Se", "0.05: down, filled, 74% on Se, 26% on Mo", "1.02: down, empty, 57% on Mo, 43% on Se", "1.18: down, empty, 82% on Se, 18% on Mo", "1.35: down, empty, 51% on Se, 49% on Mo", "1.50: down, empty, 63% on Mo, 37% on Se"], "r²SCAN+rVV10 with spin–orbit coupling": ["0.19: filled", "0.26: filled", "0.57: empty", "0.62: empty", "0.69: empty", "0.80: empty", "0.98: empty"]}, "nearest_atoms": ["H -1.30 -0.75 2.93", "Se -0.43 -0.25 1.85", "Se -0.23 -0.13 -1.24", "Se 2.93 -0.15 1.58", "Se 1.34 2.62 1.57", "Se 2.95 -0.14 -1.61", "Se 1.36 2.65 -1.63", "Se -2.06 -3.11 1.74", "Se -3.72 -0.22 1.74", "Mo -0.42 -2.15 0.13", "Mo -2.07 0.70 0.12", "Mo -0.31 3.62 0.03", "Mo 2.97 -2.08 0.04", "Mo 4.65 0.76 -0.02", "Mo 2.99 3.65 -0.03", "Se -1.95 2.66 1.69", "Se 1.34 -3.03 1.70"], "next_states_found": [{"higher_by_eV": {"HSE06": 0.08}, "net_spin_μB": 1, "structure": "One H lies 1.18 Å beyond the sheet's outer plane of atoms, leaning from its nearest atom, with 1 Se at 1.48 Å. A site of Mo is empty, and around it Se–Se is 3.06, 3.16, 3.19 (×2), 3.20, 3.22, 3.29 (×2) and 3.33 Å, against 3.28 and 3.30 Å in the perfect sheet. Its moments are opposed (a broken-symmetry state), so this isn't a true gap between multiplets."}, {"higher_by_eV": {"HSE06": 0.1}, "net_spin_μB": 3, "structure": "One H lies 1.57 Å along the normal and 0.78 Å sideways from a site of Mo, with 1 Se at 1.49 Å. From it, that site's other neighbours are 5 Se at 2.39, 2.42, 3.03, 4.02 and 4.07 Å."}]}, {"charge": -1, "method": "HSE06", "net_spin_μB": 2, "structure": "One H lies 1.16 Å beyond the sheet's outer plane of atoms, leaning from its nearest atom, with 1 Se at 1.49 Å. A site of Mo is empty, and around it Se–Se is 3.11, 3.13, 3.19 (×2), 3.20, 3.24 (×2) and 3.33 (×2) Å, against 3.28 and 3.30 Å in the perfect sheet.", "largest_moments_μB": ["Mo 0.46", "Mo 0.46", "Mo -0.45", "Mo -0.44", "Se 0.36", "Se 0.35", "Se 0.35"], "Bader_charges_e": ["H -0.10"], "one_electron_levels_in_the_gap_eV": {"HSE06": ["0.12: up, filled, 89% on Se, 11% on Mo", "0.27: up, filled, 65% on Mo, 35% on Se", "0.42: up, filled, 61% on Mo, 38% on Se", "1.44: up, empty, 53% on Se, 46% on Mo", "0.14: down, filled, 75% on Se, 24% on Mo", "0.54: down, filled, 53% on Mo, 46% on Se", "1.34: down, empty, 84% on Se, 16% on Mo", "1.45: down, empty, 55% on Se, 45% on Mo", "1.50: down, empty, 62% on Mo, 38% on Se"], "r²SCAN+rVV10 with spin–orbit coupling": ["0.06: filled", "0.17: filled", "0.32: filled", "0.37: filled", "0.46: filled", "0.84: empty", "0.97: empty", "1.01: empty", "1.12: empty"]}, "charge_correction_eV": 0.71, "nearest_atoms": ["H -1.28 -0.74 2.87", "Se -0.42 -0.24 1.76", "Se -0.30 -0.18 -1.34", "Se 2.90 -0.13 1.57", "Se 1.33 2.58 1.57", "Se 2.92 -0.16 -1.61", "Se 1.32 2.61 -1.62", "Se -3.74 -0.24 1.72", "Se -2.08 -3.12 1.72", "Mo -2.11 0.69 0.08", "Mo -0.46 -2.17 0.08", "Mo -0.31 3.62 0.01", "Mo 2.97 -2.08 0.01", "Mo 4.61 0.77 -0.02", "Mo 2.97 3.61 -0.02", "Se -1.97 2.64 1.67", "Se 1.30 -3.03 1.67"], "next_states_found": [{"higher_by_eV": {"HSE06": 0.0}, "net_spin_μB": 4, "structure": "One H lies 1.15 Å beyond the sheet's outer plane of atoms, leaning from its nearest atom, with 1 Se at 1.49 Å. A site of Mo is empty, and around it Se–Se is 3.15, 3.17 (×2), 3.19, 3.22 (×3) and 3.30 (×2) Å, against 3.28 and 3.30 Å in the perfect sheet."}, {"higher_by_eV": {"HSE06": 0.09}, "net_spin_μB": 0, "structure": "One H lies 1.15 Å beyond the sheet's outer plane of atoms, leaning from its nearest atom, with 1 Se at 1.48 Å. A site of Mo is empty, and around it Se–Se is 3.08, 3.13 (×2), 3.21, 3.26, 3.29 (×2), 3.32 and 3.34 Å, against 3.28 and 3.30 Å in the perfect sheet. Its moments are opposed (a broken-symmetry state), so this isn't a true gap between multiplets."}]}, {"charge": -2, "method": "HSE06", "net_spin_μB": 1, "structure": "One H lies 1.14 Å beyond the sheet's outer plane of atoms, leaning from its nearest atom, with 1 Se at 1.49 Å. A site of Mo is empty, and around it Se–Se is 3.09, 3.11, 3.26 (×2), 3.29 (×2), 3.35, 3.41 and 3.47 Å, against 3.28 and 3.30 Å in the perfect sheet.", "largest_moments_μB": ["Mo -0.56", "Mo 0.47", "Mo 0.42", "Mo 0.37", "Mo -0.33", "Se 0.30", "Se 0.20"], "Bader_charges_e": ["H -0.12"], "one_electron_levels_in_the_gap_eV": {"HSE06": ["0.03: up, filled, 58% on Se, 42% on Mo", "0.54: up, filled, 53% on Mo, 47% on Se", "0.66: up, filled, 64% on Se, 36% on Mo", "0.71: up, filled, 67% on Se, 33% on Mo", "1.63: up, empty, 55% on Mo, 45% on Se", "0.13: down, filled, 75% on Se, 24% on Mo", "0.61: down, filled, 58% on Mo, 42% on Se", "0.70: down, filled, 82% on Se, 18% on Mo", "1.56: down, empty, 54% on Se, 46% on Mo", "1.61: down, empty, 59% on Mo, 41% on Se"], "r²SCAN+rVV10 with spin–orbit coupling": ["0.03: filled", "0.09: filled", "0.54: filled", "0.58 (×2): filled", "0.63: filled", "0.66: filled", "1.09: empty", "1.14 (×2): empty"]}, "charge_correction_eV": 2.9, "nearest_atoms": ["H -1.26 -0.72 2.85", "Se -0.37 -0.23 1.76", "Se -0.20 -0.15 -1.33", "Se 1.25 2.63 1.52", "Se 2.90 -0.25 -1.55", "Se 2.98 -0.30 1.70", "Se 1.23 2.78 -1.74", "Se -3.72 -0.24 1.71", "Se -2.06 -3.11 1.71", "Mo -2.08 0.68 0.07", "Mo -0.40 -2.18 0.10", "Mo 4.57 0.62 0.00", "Mo 2.92 -2.17 0.08", "Mo 2.85 3.66 -0.05", "Mo -0.37 3.66 -0.03", "Se -1.98 2.64 1.65", "Se 1.28 -3.10 1.73"], "next_states_found": [{"higher_by_eV": {"HSE06": 0.03}, "net_spin_μB": 3, "structure": "One H lies 1.16 Å beyond the sheet's outer plane of atoms, leaning from its nearest atom, with 1 Se at 1.49 Å. A site of Mo is empty, and around it Se–Se is 3.08, 3.21, 3.23, 3.29 (×2), 3.33 (×2), 3.36 and 3.45 Å, against 3.28 and 3.30 Å in the perfect sheet."}, {"higher_by_eV": {"HSE06": 0.11}, "net_spin_μB": 1, "structure": "One H lies 1.13 Å beyond the sheet's outer plane of atoms, leaning from its nearest atom, with 1 Se at 1.49 Å. A site of Mo is empty, and around it Se–Se is 2.32, 3.04, 3.10, 3.13 (×2), 3.15, 3.23, 3.42 and 3.44 Å, against 3.28 and 3.30 Å in the perfect sheet. Of the host's atoms, these have drawn together: Se–Se from 3.30 to 2.32 Å. Its moments are opposed (a broken-symmetry state), so this isn't a true gap between multiplets."}]}], "lowest_neutral_shapes_of_the_search": [{"method": "r²SCAN+rVV10, roughly, in the small cell", "above_the_lowest_eV": 0.0, "net_spin_μB": 3, "structure": "One H lies 1.19 Å beyond the sheet's outer plane of atoms, leaning from its nearest atom, with 1 Se at 1.48 Å. A site of Mo is empty, and around it Se–Se is 3.12, 3.20 (×2), 3.21 (×2), 3.29 (×2), 3.34 and 3.37 Å, against 3.30 Å in the perfect sheet."}, {"method": "r²SCAN+rVV10, roughly, in the small cell", "above_the_lowest_eV": 0.08, "net_spin_μB": 3, "structure": "One H lies 1.53 Å along the normal and 0.77 Å sideways from a site of Mo, with 1 Se at 1.49 Å. From it, that site's other neighbours are 5 Se at 2.34, 2.44, 3.02, 3.97 and 4.10 Å."}, {"method": "r²SCAN+rVV10, roughly, in the small cell", "above_the_lowest_eV": 0.17, "net_spin_μB": 1, "structure": "One H lies 1.53 Å along the normal and 0.80 Å sideways from a site of Mo, with 1 Se at 1.50 Å. From it, that site's other neighbours are 5 Se at 2.23, 2.53, 3.01, 3.76 and 4.38 Å."}, {"method": "r²SCAN+rVV10, roughly, in the small cell", "above_the_lowest_eV": 0.26, "net_spin_μB": 1, "structure": "One H lies 1.20 Å beyond the sheet's outer plane of atoms, leaning from its nearest atom, with 1 Se at 1.48 Å. A site of Mo is empty, and around it Se–Se is 2.38, 3.08 (×2), 3.14, 3.19, 3.21, 3.23, 3.37 and 3.43 Å, against 3.30 Å in the perfect sheet. Of the host's atoms, these have drawn together: Se–Se from 3.31 to 2.38 Å."}], "run_times": ["r²SCAN+rVV10 single point in our DFT code (48 atoms): 16 s on 4 vCPUs (AMD EPYC).", "r²SCAN+rVV10 rough relaxations of the search, up to eight in turn, in our DFT code, 21 runs (48 atoms): 108 to 2,356 s each on 4 vCPUs (AMD EPYC, Intel Xeon).", "relaxations with a learned potential, and not DFT (48 atoms): 9 s on one shared H100.", "relaxations with the learned potential PET-MAD, and not DFT (48 atoms): 103 s on 16 vCPUs (AMD EPYC).", "r²SCAN+rVV10 single point in our DFT code, 7 runs (108 atoms): 47 to 305 s each on 16 vCPUs (AMD EPYC, Intel Xeon).", "r²SCAN+rVV10 relaxation in our DFT code, 19 runs (108 atoms): 92 to 636 s each on 16 vCPUs (AMD EPYC, Intel Xeon).", "HSE06 single point in our DFT code (108 atoms): 20 s on one H200.", "HSE06 relaxation in our DFT code, 21 runs (108 atoms): 15 to 47 s each on one H200.", "HSE06 search for a lower electronic state in our DFT code, 4 runs (108 atoms): 52 to 67 s each on one H200.", "r²SCAN+rVV10 search for a lower electronic state in our DFT code, 8 runs (108 atoms): 300 to 3,193 s each on 16 vCPUs (AMD EPYC, Intel Xeon).", "screened hybrid single point in our DFT code (108 atoms): 43 s on one H200.", "screened hybrid single point with a search for a lower electronic state in our DFT code, 5 runs (108 atoms): 125 to 167 s each on one H200.", "rev-vdW-DF2 single point in our DFT code (108 atoms): 37 s on 16 vCPUs (AMD EPYC).", "rev-vdW-DF2 relaxation with a search for a lower electronic state in our DFT code, 5 runs (108 atoms): 232 to 495 s each on 16 vCPUs (AMD EPYC, Intel Xeon).", "r²SCAN+rVV10 spin–orbit single point in our DFT code (108 atoms): 20 s on one H200.", "r²SCAN+rVV10 spin–orbit single point with a search for a lower electronic state in our DFT code (108 atoms): 52 s on one H100.", "r²SCAN+rVV10 spin–orbit single point with a search for a lower electronic state in our DFT code, 4 runs (108 atoms): 48 to 113 s each on one H200.", "HSE06 search for a lower electronic state in our DFT code (108 atoms): 68 s on one H100."]}